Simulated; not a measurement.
{"formula": "LiZn2InTe4", "space_group": "I-42m", "property": "spin–orbit splittings at the band edges", "method": {"name": "r²SCAN with spin–orbit coupling", "program": "dft", "known_error": "In our tests on 11 semiconductors with no atom heavier than tellurium, r²SCAN's split-off energies were typically 5% under the measured ones (in Carrier and Wei, arXiv:cond-mat/0403409), while its gaps are usually too narrow, and its spin splittings have had only one test against measurement (Sakano et al., arXiv:1205.3005)."}, "notes": ["The bands, and so the gap, were made self-consistent with spin–orbit coupling, with no atom moved.", "The remaining notes are on the crystal's structure and ground state.", "The gap in r²SCAN+rVV10 is typically 20 to 30% too narrow, by our tests.", "With spin–orbit coupling a gap in r²SCAN+rVV10 is usually too narrow, so it needn't be nearer the real one than the gap without."], "values": {"r²SCAN_gap_without_the_coupling_eV": 1.87, "r²SCAN_gap_with_the_coupling_eV": 1.6, "valence_top_at": "Γ", "conduction_bottom_at": "Γ", "valence_split_off_energy_eV": 0.86, "valence_spin_splitting_meV": 0, "valence_spin_splitting_coefficient_α_eV_Å": 0.06, "conduction_spin_splitting_meV": 0, "conduction_spin_splitting_coefficient_α_eV_Å": 0.06}, "structure": {"cell": {"a": 6.21, "c": 12.496}, "sites": [["Li", "2a", 0, 0, 0], ["Zn", "4d", 0, 0.5, 0.25], ["In", "2b", 0, 0, 0.5], ["Te", "8i", 0.2426, 0.2426, 0.1314]], "relaxed_in": "r²SCAN+rVV10", "starting_structure": "a calculated one from the Alexandria database"}, "ground_state": {"method": "r²SCAN+rVV10", "program": "dft", "energy_above_hull_meV_per_atom": 8, "magnetic_order": "none"}, "notes_on_the_results": {"notes": ["Without the coupling, the valence edge at Γ has three levels within 9.1 meV. With it, the second pair of levels there lies 8.9 meV lower than the first, and the third 860 meV lower. That fits one threefold level which the crystal field has split, with a split-off energy of 855 meV, though the levels' orbitals weren't examined.", "Without the coupling, the conduction edge isn't a threefold level that lies clear of the other bands, so it gets no split-off energy.", "Spins at the valence edge: the band's two branches lie within 1 meV of each other. Near Γ they part by 2αk, with a linear coefficient α of 0.06 eV Å across [0 0 1] and next to nothing along it. The two branches carry next to no spin. What they have is about 1% of a full spin, and its share on one axis, 50%, doesn't count.", "Spins at the conduction edge: the band's two branches lie within 1 meV of each other. Near Γ they part by 2αk, with a linear coefficient α of 0.06 eV Å across [0 0 1] and next to nothing along it. The spins turn the opposite way to k as k goes round the point, in Dresselhaus's pattern. Their component along any one axis makes up at most 50% of their squared length, with each direction of k weighted by its splitting squared. Rashba's pattern makes up 0% of the spins' squared length, with the same weights."]}, "run_times": {"this_property": ["r²SCAN single point, 2 runs (8 atoms): 4 s (36 k-points) and 20 s (147 k-points) on 4 vCPUs.", "r²SCAN single point with band energies, 2 runs (8 atoms, 36 k-points): 10 s (bands at 49 k-points) and 16 s (bands at 13 k-points) on 4 vCPUs.", "r²SCAN+SOC single point with band energies (8 atoms, 36 k-points, with a search for the band edges over many further k-points): 25 s on 16 vCPUs (Intel Xeon).", "Together these used 10 vCPU-minutes."]}}